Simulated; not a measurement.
{"material": "amorphous Sn₃₉Ga₂₂Zn₂₂Al₁₇ oxide", "nominal_atomic_percent": {"Al": 6.58, "Ga": 8.51, "O": 61.32, "Sn": 15.09, "Zn": 8.51}, "how_its_cells_were_made": "The learned potential PET-MAD-S 1.6 cooled 6 melts of about 100 atoms (starting temperature 3200 to 3600 K) at 70 to 80 K/ps, with its pressure corrected to DFT's, to 45% of their starting temperature, and then to 300 K in a few ps. VASP, in r²SCAN+rVV10 without spin, then relaxed each glass's atoms and volume at 0 K. Springs kept the hot anions from pairing. So fast a quench leaves more disorder than a real glass has, and the composition may really crystallise or unmix.", "cell": "Number 6 of 6. One cell's values scatter about the glass's.", "atoms_in_the_cell": {"Al": 6, "Ga": 8, "O": 60, "Sn": 15, "Zn": 9}, "structure": {"method": "A learned potential's quench, last relaxed in r²SCAN+rVV10 by our DFT code.", "cubic_cell_side_angstrom": 10.557, "positions_angstrom": {"Al": [[6.08, 4.85, 0.05], [4.94, 6.11, 3.77], [10.54, 2.64, 9.05], [9.15, 9.05, 10.51], [3.16, 10.18, 7.12], [10.43, 4.82, 6.15]], "Ga": [[8.85, 2.19, 6.7], [4.86, 7.4, 1.05], [10.5, 6.04, 3.38], [2.89, 8.18, 3.99], [6.85, 9.83, 1.8], [7.29, 1.71, 10.11], [8.21, 4.37, 8.31], [5.95, 1.75, 7.39]], "O": [[3.4, 0.27, 8.71], [8.61, 2.9, 9.64], [5.96, 7.04, 2.69], [4.34, 2.67, 8.14], [4.11, 4.02, 5.84], [8.67, 5.95, 9.31], [6.42, 5.14, 8.75], [4.61, 9.62, 6.31], [1.75, 2.88, 8.37], [3.92, 0.79, 0.6], [1.54, 9.99, 1.66], [0.91, 6.5, 8.28], [9.86, 1.8, 5.08], [6.18, 5.19, 4.72], [0.07, 8.08, 10.51], [1.57, 8.92, 5.05], [8.85, 5.65, 6.75], [6.56, 6.79, 0.15], [5.38, 9.17, 1.0], [9.68, 4.58, 4.43], [6.68, 7.27, 6.65], [9.89, 1.19, 7.92], [4.1, 7.14, 4.96], [1.46, 1.61, 2.97], [3.1, 3.14, 0.82], [6.72, 0.69, 8.67], [4.47, 5.57, 0.51], [1.3, 4.71, 2.89], [7.27, 3.14, 7.11], [9.9, 3.68, 7.5], [4.29, 4.59, 3.15], [2.24, 0.87, 6.25], [3.76, 9.74, 3.52], [6.82, 10.11, 3.64], [5.13, 1.59, 5.74], [0.59, 6.33, 5.46], [0.79, 7.66, 2.9], [3.31, 7.12, 2.42], [10.02, 9.25, 6.59], [9.58, 10.5, 3.07], [3.28, 8.17, 10.45], [5.37, 8.27, 8.67], [7.19, 2.69, 3.93], [8.32, 8.74, 8.99], [0.11, 4.07, 10.21], [9.68, 2.55, 2.24], [9.68, 5.91, 1.53], [1.25, 3.62, 5.61], [4.55, 1.84, 3.12], [9.27, 0.19, 0.14], [3.84, 6.08, 7.72], [5.92, 3.08, 10.39], [1.8, 6.1, 0.39], [8.67, 6.99, 3.76], [6.97, 1.02, 1.24], [7.3, 4.7, 1.38], [8.19, 8.57, 1.37], [2.59, 8.52, 7.47], [7.81, 0.65, 6.11], [0.94, 1.57, 10.32]], "Sn": [[10.52, 6.02, 10.04], [0.01, 0.9, 1.44], [4.63, 7.7, 6.87], [2.91, 1.95, 9.77], [0.38, 3.1, 3.8], [2.91, 4.88, 1.65], [7.78, 6.62, 1.86], [5.34, 3.2, 4.43], [7.74, 6.19, 5.3], [7.07, 7.2, 8.78], [3.09, 0.64, 2.4], [0.84, 7.82, 6.72], [2.77, 2.79, 6.64], [1.73, 8.04, 1.14], [8.15, 0.98, 4.1]], "Zn": [[5.23, 10.46, 4.68], [0.06, 9.18, 3.88], [8.44, 10.18, 7.71], [0.36, 0.43, 6.38], [4.54, 9.72, 9.87], [4.92, 4.52, 7.68], [5.31, 2.2, 1.39], [2.79, 6.82, 9.11], [9.06, 3.88, 0.96]]}}, "density": {"method": "The volume that VASP's r²SCAN+rVV10 gave after the learned potential's quench.", "known_error": "It was 4% from the measured density (root mean square) in 45 oxide glasses and dense films.", "g_per_cm3": 5.71}, "thermal_conductivity": {"method": "Calculated by the harmonic theory of Allen and Feldman, in r²SCAN+rVV10 without spin, by our plane-wave PAW DFT code. That relaxed the cell's atoms again at its volume, to 0.003 eV/Å, and found its force constants by perturbation theory, at 500 eV and Γ. They were interpolated to 4×4×4 wavevectors, with the long-ranged forces of the Born charges. A mode's diffusivity sums its couplings to the others by the heat flux, and we gave that sum's delta function a Gaussian's standard deviation of 1.2 meV, which is four spacings of the lower half of the modes. The modes have Bose–Einstein statistics, and the structure is frozen at every temperature. Anharmonicity, the long free paths of sound waves, any electrons' heat and a film's interfaces are left out.", "known_error": "It usually reads low, and it failed its check on films. For about 55 bulk oxide glasses at room temperature, it gave a median 0.8 of the measured value, and 0.65 to 1.1 for eight in ten. About a quarter of those were measured as diffusivities, which we multiplied by our own heat capacities. For 19 oxide and nitride films the median was 0.8 too, but that range was 0.5 to 1.6, and it predicted the changes between one laboratory's films no better than assuming none. In–Zn and In–Ga–Zn oxides read 0.45 to 0.75, and no oxide of Hf or Zr could be checked. Other temperatures are nearly unchecked, and the cold values can be much lower still, as Si₃N₄'s was at 100 K.", "at_300_k_w_per_m_k": 0.799, "along_x_y_and_z_at_300_k_w_per_m_k": [0.788, 0.803, 0.806], "by_temperature_w_per_m_k": {"100 K": 0.421, "150 K": 0.568, "200 K": 0.672, "250 K": 0.746, "300 K": 0.799, "400 K": 0.865, "500 K": 0.901, "600 K": 0.923}}, "dielectric_response": {"method": "Perturbation theory in r²SCAN+rVV10 by our DFT code, on a shifted 2×2×2 mesh, with the ions' part from the harmonic modes at Γ. One soft mode can dominate that part in a cell.", "known_error": "These weren't themselves checked against measurements. In 356 oxide cells both constants were a median 2% above those of a method in VASP, whose static constant erred by about 25% against measured oxides. That one was 1.6 to 1.8 times too high for five of nine films with much La or Zr, and only 0.4 to 0.6 of the four highest measured constants, those of Nb₂O₅, SrTa₂O₆, LaLuO₃ and a bismuth borate.", "electronic_dielectric_constant": 3.86, "static_dielectric_constant": 15.1, "mean_born_charges_e": {"Al": 2.89, "Ga": 3.02, "O": -2.02, "Sn": 4.0, "Zn": 2.18}}, "run_times": ["r²SCAN+rVV10 relaxation, perturbation theory with a field and Allen–Feldman sums in our DFT code (98 atoms): 489 s on 16 vCPUs (AMD EPYC)."]}